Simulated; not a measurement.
{"material": "amorphous SiO₂/largely crystalline HfO₂ with an oxide layer of 75% Po and 25% La", "family": "dipole layers between amorphous silica and largely crystalline hafnia", "design": {"dopant": "La", "codopant": "Po", "share": 75}, "added_cations_1e14_per_cm2": {"La": 1.81, "Po": 5.44}, "method": "Learned potentials made this structure. NEP89 quenched the two films, and PET-MAD relaxed them, and then, with every mass set to 25 u, melted the middle of the stack at 5000 K, held it at 3200 K for 4.5 ps, cooled it to 1400 K in 9 ps and then to 100 K, and relaxed it. r²SCAN at 500 eV (PAW, Γ point, dipole correction) then relaxed it for up to 12 steps, towards 0.12 eV/Å. Atoms tagged 0 stayed where the potentials put them, and those tagged 2 moved as one body. The undoped stacks' and crystalline oxides' values were calculated beforehand in the DFT code, with the same PAW files. A threshold shift is the vacuum step of a blank, which is the same stack with a layer of HfO₂, less this stack's.", "check_against_measurements": "This method missed its check: for six elements, differences between mean shifts were 0.32 V off, where 0.25 was allowed and predicting no change gives 0.44. That supports a large change's direction, and not its size. The other quantities are unchecked. No measured shift was compared for Po.", "limits": "There is no silicon channel, gate metal or fixed charge, and the layer was put at the interface by hand. The potentials have no explicit long-range electrostatics. PET-MAD's energies favour large dipoles more than r²SCAN's do, so it probably exaggerates differences between layers. The slab's free faces can set its gap. The melt's height is fixed by an assumed volume for each oxide, which the added thickness mostly repeats.", "note": "This is one small glass. Its step scatters from glass to glass by 0.6 to 1.2 V, depending on the layer, so only the mean of many is a prediction. A state's shares are as the DFT code divides it among the atoms, and another division would give other shares.", "zero_of_the_shifts": "The blank only adds HfO₂ to HfO₂, which should shift nothing, yet its vacuum step lies 0.26 ± 0.05 V from that of the stack with no layer, for an unknown cause. So the zero of these shifts is unsure by about that much, and those from the blank were mostly more negative than the measured ones.", "threshold_shift_of_all_cells_V": {"mean": -0.697, "standard_error": 0.066, "cells": 127, "mean_from_the_stack_with_no_layer": -0.438}, "r2SCAN": {"vacuum_step_hafnia_less_silica_eV": 0.283, "slab_gap_eV": 2.681, "highest_filled_state_shares": {"Si": 0.0, "O": 0.96, "Hf": 0.04, "Po": 0.0, "La": 0.0}, "lowest_empty_state_shares": {"Si": 0.03, "O": 0.47, "Hf": 0.02, "Po": 0.47, "La": 0.0}, "threshold_shift_V": -1.245, "largest_force_left_eV_per_angstrom": 0.281, "dopants": {"La": {"effective_coordination_number": 4.89, "oxygen_bond_angstrom": 2.379, "share_of_its_oxygens_on_Si": 0.2, "share_of_its_oxygens_on_Hf": 0.9}, "Po": {"effective_coordination_number": 3.86, "oxygen_bond_angstrom": 2.096, "share_of_its_oxygens_on_Si": 0.45, "share_of_its_oxygens_on_Hf": 0.59}}, "Si_O_Si_bridges": 40, "oxygens_on_one_Si": 15, "O_O_bonds": 0}, "structure_from_the_learned_potentials": {"cell_angstrom": [10.5, 10.5, 30.0], "elements": "Si O Si O O Si Si O Si O O O O Si O Si O O O O Si O Si O O Si Si Si O O O O Si O O Si O O O Si O O O Si O Si O O O O O O O Si Si O O O O O O O Si Si Si O Si O O Si O O Hf Hf Hf Hf Hf O O O Hf Hf O Hf Hf O O O O O O Hf O O O O O O Hf Hf O Hf O O O O O O Hf O O O Hf O Hf O Hf Hf O O O O O Hf O Hf O O O O O Hf Hf O Hf Hf O O O O O O O O O Po La O Po O O Po O O O O O O O Po Po O O Po O La O", "tags": "11110010100100000000010111100001010100101010001010110011000111111111001122212222211122112112121211111212111212122212112122121212122112212111212211111111111111111111111", "positions_angstrom": [[7.82, 5.652, 7.971], [3.708, 5.517, 16.867], [2.576, 5.681, 15.714], [4.806, 7.375, 13.984], [0.617, 8.298, 5.921], [5.634, 7.336, 8.601], [5.002, 0.871, 13.005], [6.863, 6.361, 9.051], [6.27, 3.458, 14.36], [8.092, 10.269, 7.997], [0.619, 5.64, 6.056], [4.729, 7.606, 9.971], [3.835, 1.949, 5.43], [0.667, 4.243, 6.887], [4.625, 6.351, 7.775], [8.202, 0.136, 6.403], [4.425, 3.103, 7.672], [7.179, 9.641, 5.591], [0.771, 4.534, 8.485], [8.822, 2.155, 8.631], [4.677, 1.736, 8.51], [2.632, 7.986, 11.745], [8.435, 2.931, 7.264], [0.536, 8.711, 10.396], [3.118, 5.171, 14.255], [3.52, 6.901, 10.88], [2.895, 1.364, 10.862], [1.352, 7.004, 6.517], [7.817, 1.752, 6.28], [5.42, 7.312, 5.429], [9.778, 3.491, 6.564], [10.427, 0.739, 10.155], [3.579, 0.453, 6.074], [4.703, 0.036, 14.366], [2.006, 3.444, 6.454], [1.009, 8.37, 11.902], [9.753, 10.49, 5.922], [1.272, 7.04, 8.15], [4.173, 4.48, 19.763], [5.799, 8.831, 5.995], [5.656, 2.3, 13.38], [2.869, 7.014, 5.968], [3.554, 0.983, 12.293], [7.788, 0.97, 9.046], [6.238, 1.427, 8.834], [0.658, 9.84, 6.418], [4.253, 5.9, 11.929], [2.009, 0.063, 5.864], [8.854, 6.424, 7.186], [0.725, 9.852, 8.028], [7.936, 0.677, 10.615], [5.97, 10.456, 12.098], [3.978, 0.544, 7.652], [3.627, 3.347, 6.276], [10.049, 5.817, 11.781], [2.384, 0.035, 10.088], [5.976, 8.555, 7.588], [4.214, 4.76, 5.677], [7.401, 4.099, 7.787], [10.294, 6.032, 10.194], [8.435, 5.72, 11.951], [4.052, 1.998, 9.959], [4.41, 5.854, 13.557], [1.098, 5.914, 9.257], [7.555, 10.194, 11.842], [0.165, 4.446, 12.331], [0.884, 10.095, 9.612], [5.739, 4.915, 13.787], [4.566, 9.791, 5.513], [4.319, 6.324, 6.173], [7.822, 7.46, 14.135], [2.489, 5.946, 10.083], [6.86, 4.387, 23.039], [9.448, 2.634, 24.138], [4.198, 9.636, 24.13], [10.072, 0.162, 14.314], [9.45, 9.633, 24.135], [8.301, 0.887, 24.563], [5.451, 6.134, 22.554], [2.73, 6.136, 22.75], [1.614, 4.387, 23.042], [3.057, 6.003, 20.492], [1.776, 4.538, 20.97], [8.767, 2.738, 20.7], [9.447, 6.132, 24.137], [5.492, 4.389, 24.514], [7.358, 1.195, 20.921], [9.61, 4.546, 19.69], [0.241, 7.889, 24.504], [5.365, 9.815, 19.699], [2.549, 0.672, 20.879], [1.614, 7.887, 23.034], [3.519, 9.499, 16.405], [8.3, 4.387, 24.566], [2.781, 9.283, 18.789], [0.241, 4.382, 24.511], [8.939, 9.59, 15.729], [4.458, 7.275, 19.456], [1.666, 10.217, 17.36], [9.938, 2.282, 17.959], [7.429, 4.334, 20.976], [6.863, 7.882, 23.035], [2.006, 6.28, 18.757], [2.727, 2.639, 22.754], [2.713, 1.422, 17.644], [5.35, 7.854, 17.162], [9.597, 7.044, 18.957], [0.203, 2.629, 22.556], [0.261, 5.384, 18.182], [7.982, 6.132, 22.744], [1.416, 10.349, 15.284], [5.448, 2.645, 22.554], [6.864, 0.886, 23.036], [2.727, 9.637, 22.742], [6.734, 0.715, 19.103], [5.49, 0.888, 24.502], [9.444, 8.761, 17.741], [3.54, 9.508, 20.649], [8.301, 7.879, 24.563], [8.05, 2.354, 18.728], [7.976, 2.638, 22.749], [3.051, 7.89, 24.561], [7.04, 6.07, 18.937], [4.198, 2.638, 24.14], [7.184, 7.719, 20.882], [1.612, 0.886, 23.036], [9.276, 4.207, 16.922], [3.05, 0.885, 24.561], [10.294, 0.239, 17.844], [0.2, 9.638, 22.55], [5.491, 7.887, 24.507], [6.387, 8.03, 18.998], [3.387, 7.632, 17.669], [3.05, 4.39, 24.571], [4.199, 6.137, 24.14], [8.355, 6.07, 20.419], [5.45, 9.632, 22.547], [7.886, 9.575, 18.855], [7.716, 8.646, 11.334], [1.017, 3.509, 18.146], [0.206, 6.132, 22.557], [7.815, 7.706, 17.048], [0.241, 0.882, 24.51], [7.974, 9.634, 22.753], [9.953, 1.874, 15.753], [6.96, 7.042, 12.403], [5.636, 4.526, 18.089], [5.721, 3.232, 15.873], [4.611, 1.333, 16.595], [10.383, 1.938, 19.895], [0.23, 7.084, 12.513], [10.292, 2.513, 11.306], [0.827, 8.359, 17.287], [10.415, 1.889, 13.22], [0.775, 9.546, 12.969], [2.391, 7.898, 21.048], [5.211, 2.072, 18.435], [1.076, 5.213, 16.077], [2.553, 7.33, 15.638], [6.888, 8.792, 15.635], [3.001, 9.089, 14.457], [8.418, 10.468, 13.15], [6.303, 0.179, 16.981], [9.823, 3.786, 14.984], [7.878, 3.458, 14.26], [2.532, 2.683, 19.815], [1.802, 2.539, 11.097]]}, "structure_after_r2SCAN": {"cell_angstrom": [10.5, 10.5, 30.0], "elements": "Si O Si O O Si Si O Si O O O O Si O Si O O O O Si O Si O O Si Si Si O O O O Si O O Si O O O Si O O O Si O Si O O O O O O O Si Si O O O O O O O Si Si Si O Si O O Si O O Hf Hf Hf Hf Hf O O O Hf Hf O Hf Hf O O O O O O Hf O O O O O O Hf Hf O Hf O O O O O O Hf O O O Hf O Hf O Hf Hf O O O O O Hf O Hf O O O O O Hf Hf O Hf Hf O O O O O O O O O Po La O Po O O Po O O O O O O O Po Po O O Po O La O", "tags": "11110010100100000000010111100001010100101010001010110011000111111111001122212222211122112112121211111212111212122212112122121212122112212111212211111111111111111111111", "positions_angstrom": [[7.792, 5.664, 7.935], [3.862, 5.394, 16.89], [2.713, 5.557, 15.755], [4.893, 7.265, 13.97], [0.617, 8.298, 5.921], [5.634, 7.336, 8.601], [5.11, 0.766, 13.072], [6.863, 6.361, 9.051], [6.369, 3.386, 14.418], [8.092, 10.269, 7.997], [0.619, 5.64, 6.056], [4.746, 7.589, 9.98], [3.835, 1.949, 5.43], [0.667, 4.243, 6.887], [4.625, 6.351, 7.775], [8.202, 0.136, 6.403], [4.425, 3.103, 7.672], [7.179, 9.641, 5.591], [0.771, 4.534, 8.485], [8.822, 2.155, 8.631], [4.677, 1.736, 8.51], [2.709, 7.936, 11.776], [8.435, 2.931, 7.264], [0.604, 8.694, 10.431], [3.224, 5.06, 14.275], [3.564, 6.845, 10.898], [2.966, 1.314, 10.895], [1.352, 7.004, 6.517], [7.817, 1.752, 6.28], [5.42, 7.312, 5.429], [9.778, 3.491, 6.564], [10.451, 0.72, 10.186], [3.579, 0.453, 6.074], [4.722, -0.046, 14.418], [2.006, 3.444, 6.454], [1.093, 8.336, 11.934], [9.753, 10.49, 5.922], [1.272, 7.04, 8.15], [4.333, 4.332, 19.86], [5.799, 8.831, 5.995], [5.788, 2.183, 13.457], [2.869, 7.014, 5.968], [3.712, 0.889, 12.266], [7.788, 0.97, 9.046], [6.238, 1.427, 8.834], [0.658, 9.84, 6.418], [4.308, 5.82, 11.915], [2.009, 0.063, 5.864], [8.76, 6.445, 7.08], [0.725, 9.852, 8.028], [7.929, 0.638, 10.606], [6.127, 10.32, 12.249], [3.978, 0.544, 7.652], [3.627, 3.347, 6.276], [10.094, 5.785, 11.785], [2.415, 0.018, 10.09], [5.976, 8.555, 7.588], [4.214, 4.76, 5.677], [7.401, 4.099, 7.787], [10.303, 6.029, 10.192], [8.489, 5.697, 11.998], [4.057, 2.004, 9.953], [4.5, 5.75, 13.55], [1.109, 5.912, 9.262], [7.705, 10.148, 11.875], [0.225, 4.407, 12.297], [0.904, 10.08, 9.626], [5.828, 4.803, 13.762], [4.566, 9.791, 5.513], [4.319, 6.324, 6.173], [7.882, 7.45, 14.14], [2.504, 5.934, 10.082], [6.963, 4.245, 23.116], [9.551, 2.492, 24.215], [4.3, 9.494, 24.208], [10.209, 0.105, 14.435], [9.553, 9.491, 24.212], [8.404, 0.745, 24.64], [5.554, 5.992, 22.632], [2.832, 5.994, 22.827], [1.717, 4.245, 23.119], [3.237, 5.866, 20.615], [1.916, 4.433, 21.025], [8.917, 2.591, 20.819], [9.55, 5.99, 24.214], [5.594, 4.247, 24.591], [7.509, 1.037, 20.987], [9.786, 4.418, 19.799], [0.344, 7.747, 24.581], [5.521, 9.69, 19.78], [2.7, 0.531, 20.946], [1.717, 7.745, 23.111], [3.66, 9.347, 16.465], [8.402, 4.245, 24.643], [2.99, 9.134, 18.872], [0.343, 4.24, 24.589], [9.08, 9.56, 15.788], [4.644, 7.079, 19.48], [1.859, 10.08, 17.48], [10.093, 2.142, 18.074], [7.584, 4.192, 21.042], [6.966, 7.74, 23.113], [2.197, 6.161, 18.837], [2.83, 2.497, 22.831], [2.899, 1.297, 17.696], [5.567, 7.754, 17.224], [9.778, 6.934, 19.049], [0.305, 2.487, 22.633], [0.444, 5.261, 18.317], [8.084, 5.99, 22.821], [1.554, 10.245, 15.373], [5.551, 2.503, 22.631], [6.967, 0.744, 23.113], [2.83, 9.495, 22.819], [6.886, 0.584, 19.178], [5.593, 0.746, 24.58], [9.62, 8.622, 17.813], [3.702, 9.387, 20.784], [8.404, 7.737, 24.64], [8.213, 2.213, 18.814], [8.079, 2.496, 22.826], [3.153, 7.748, 24.638], [7.245, 5.953, 19.014], [4.3, 2.496, 24.217], [7.345, 7.584, 20.968], [1.714, 0.744, 23.113], [9.405, 4.126, 17.034], [3.153, 0.743, 24.638], [10.487, 0.11, 17.942], [0.302, 9.496, 22.627], [5.594, 7.745, 24.584], [6.543, 7.888, 19.144], [3.551, 7.488, 17.743], [3.153, 4.248, 24.648], [4.302, 5.995, 24.217], [8.533, 5.921, 20.536], [5.553, 9.49, 22.624], [8.013, 9.434, 18.861], [7.878, 8.599, 11.388], [1.172, 3.378, 18.21], [0.309, 5.99, 22.634], [8.075, 7.544, 17.012], [0.344, 0.74, 24.587], [8.076, 9.492, 22.831], [10.086, 1.808, 15.836], [7.043, 7.046, 12.439], [5.802, 4.423, 18.216], [5.804, 3.174, 15.924], [4.767, 1.243, 16.664], [10.54, 1.804, 19.987], [0.307, 7.038, 12.514], [10.381, 2.434, 11.469], [1.01, 8.234, 17.342], [10.616, 1.85, 13.347], [0.918, 9.482, 13.037], [2.588, 7.761, 21.123], [5.388, 1.954, 18.493], [1.219, 5.077, 16.138], [2.678, 7.201, 15.68], [7.008, 8.696, 15.794], [3.079, 8.986, 14.563], [8.641, 10.5, 13.113], [6.458, 0.069, 17.0], [9.924, 3.722, 15.133], [7.983, 3.419, 14.375], [2.687, 2.56, 19.91], [1.866, 2.459, 11.208]]}, "run_times": ["melt and quench of 2 cells with the learned potential PET-MAD, 64 runs (167 atoms): 2,121 to 5,614 s each on 4 vCPUs (AMD EPYC, Intel Xeon).", "r²SCAN relaxation, 128 runs (167 atoms): 525 to 2,650 s each on 16 vCPUs (AMD EPYC, Intel Xeon).", "HSE06 single point, 4 runs (167 atoms): 605 to 1,013 s each on 16 vCPUs (AMD EPYC)."]}